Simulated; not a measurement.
{"formula": "YSe2", "space_group": "P2_1/c", "property": "effective masses", "method": {"name": "r²SCAN without spin–orbit coupling or phonons, as the bare bands' conductivity masses, averaged over each edge's carriers at 300 K", "program": "The DFT code and BoltzTraP2 26.3.1"}, "notes": ["A carrier's mass is the harmonic mean over directions.", "The distance to the next band is the least at one k-point, among the states within 0.1 eV of the edge.", "Spin–orbit coupling splits a degenerate valence top, and can make the holes' density-of-states mass lighter.", "Coordinates of k are in the reciprocal axes of the conventional cell."], "caution": "Some of these results are doubtful; see the notes after them.", "values": {"electron_mass_mₑ": 0.4, "electron_masses_by_direction_mₑ": {"along b": 0.31, "along c": 0.38, "along a": 0.61}, "electron_density_of_states_mass_mₑ": 0.42, "effective_density_of_conduction_states_at_300_K_per_cm3": 6.7e+18, "conduction_bottom_at": "Γ", "distance_to_the_next_conduction_band_eV": 0.62, "hole_mass_mₑ": 0.16, "hole_masses_by_direction_mₑ": {"along c": 0.077, "along b": 0.19, "along a": 5.1}, "hole_density_of_states_mass_mₑ": 1.9, "effective_density_of_valence_states_at_300_K_per_cm3": 6.6e+19, "valence_top_at": "zone-boundary point k = (0.5, 0.5, −0.5)", "distance_to_the_next_valence_band_eV": 0.0}, "structure": {"cell": {"a": 8.275, "b": 4.084, "c": 8.26, "beta": 90.18}, "sites": [["Y", "4e", 0.2256, 0.221, 0.3733], ["Se", "4e", 0.1299, 0.742, 0.1255], ["Se", "4e", 0.4973, 0.6867, 0.3807]], "relaxed_in": "r²SCAN", "starting_structure": "a calculated one from the Alexandria database"}, "ground_state": {"method": "r²SCAN", "program": "dft", "energy_above_hull_meV_per_atom": 23, "magnetic_order": "none"}, "notes_on_the_results": {"notes": ["Two bands meet at the valence top.", "The gap of these bands, 0.29 eV, is well under HSE06's with spin–orbit coupling, 0.53, so a light band's mass is probably too light.", "The remaining notes are on the crystal's structure and ground state.", "In r²SCAN, a gap as narrow as this crystal's is often half the real one, or less."], "on_the_method": {"known_error": "These bands' gap is far from HSE06's, which our tests don't cover, and a light band's mass can then be off by a factor of two or more."}}, "run_times": {"this_property": ["r²SCAN single point with band energies, 6 runs (12 atoms, 80 k-points): from 13 s (bands at 59 k-points) to 21 s (bands at 247 k-points) on 16 vCPUs (AMD EPYC), summing to 1.8 min.", "BoltzTraP2, band interpolation and Boltzmann transport (12 atoms, 4 bands, 819 irreducible k-points): 23 s on 4 vCPUs (AMD EPYC).", "Together these used 31 vCPU-minutes."]}}